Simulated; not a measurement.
{"formula": "NiPd4Pt", "space_group": "P2/m", "property": "magnetic ground state among collinear orders", "method": {"name": "r²SCAN", "program": "dft", "known_error": "On metals of V to Ni other than oxides and halides in our tests, it told rightly whether a magnet has a net moment or is an antiferromagnet in 82 of 96, made strong magnets' net moments 14% too large on average, and gave moments to 13 of 22 that have no magnetic order. Its competing phases and elements may have used any of our builds. Put on one zero, their energies agreed within 0.13 meV per atom in nine of ten, but about one magnetic run in fifty ended in another state."}, "notes": ["The moments are spins alone, and a site's is that within a sphere whose radius is about 0.4 of its atom's shortest bond.", "A label such as Pd1 counts that element's sites, in the structure's order.", "The values with spin–orbit coupling rest on a further run, with no atom moved and the spins started along c. All the others leave it out.", "Moments that are too large can reverse the polarisation's sign, as they do in iron.", "In our tests r²SCAN made most magnetic metals' net moments too large, a few by over half. A weak moment can be several times too large, and even a large one may not be real."], "caution": "Some of these results are doubtful; see the notes after them.", "values": {"magnetic_order": "ferromagnetic", "kind_of_order_is_decided_in_this_method": true, "net_moment_μB_per_formula_unit": 2.74, "magnetisation_T": 0.37, "site_moments_μB": {"Ni": 1.22, "Pd1": 0.31, "Pd2": 0.34, "Pt": 0.36}, "spin_polarisation_at_fermi_level_percent": -58, "with_spin_orbit": {"sizes_of_spin_moments_μB": {"Ni": 1.2, "Pd": 0.28, "Pt": 0.3}, "net_spin_moment_μB_per_formula_unit": 2.5}, "without_it_on_the_same_k_points": {"sizes_of_spin_moments_μB": {"Ni": 1.22, "Pd": 0.31, "Pt": 0.33}, "net_spin_moment_μB_per_formula_unit": 2.63}, "list_of_orders": [{"order": "parallel spins", "energy_meV_per_magnetic_atom": 0}, {"order": "spins opposed in none of the Ni–Ni pairs at 2.75 Å, none at 4.74 Å and half at 6.65 Å", "energy_meV_per_magnetic_atom": 8.4}, {"order": "spins opposed in none of the Ni–Ni pairs at 2.75 Å, none at 4.74 Å and all at 6.65 Å", "energy_meV_per_magnetic_atom": 17.1}, {"order": "spins opposed in none of the Ni–Ni pairs at 2.75 Å, all at 4.74 Å and all at 6.65 Å", "energy_meV_per_magnetic_atom": 61}, {"order": "spins opposed in all of the Ni–Ni pairs at 2.75 Å, all at 4.74 Å and all at 6.65 Å", "energy_meV_per_magnetic_atom": 82}]}, "structure": {"cell": {"a": 4.739, "b": 2.751, "c": 6.659, "beta": 90.49}, "sites": [["Ni", "1a", 0, 0, 0], ["Pd", "2m", 0.3318, 0, 0.6692], ["Pd", "2n", 0.1611, 0.5, 0.3235], ["Pt", "1e", 0.5, 0.5, 0]], "relaxed_in": "r²SCAN", "starting_structure": "a calculated one from the Alexandria database"}, "ground_state": {"method": "r²SCAN", "program": "dft", "energy_above_hull_meV_per_atom": 26}, "notes_on_the_results": {"notes": ["By their coarse meshes of k-points, the list's energies can be several meV off.", "The polarisation is averaged over about 0.1 eV, and is negative since it favours the minority spin.", "This is the lowest state found from 12 collinear starts. The list's distances and energies, per Ni, are from rougher runs with fewer k-points, on the structure relaxed from parallel spins. With the two compared states relaxed and with the full k-points, the best other state of short period (spins opposed in none of the pairs at 2.75 Å, none at 4.74 Å and all at 6.65 Å) lies 16.3 meV per Ni higher. An order that turns over less often, as with two layers up and two down, or unevenly, as with one spin in four, lies closer to parallel spins, at +8.3 meV per Ni with the full k-points, but isn't counted as the best other state. The list leaves out further states, from +62 up."]}}